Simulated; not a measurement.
{"step": "SiH4* + Cl* → SiH3* + HCl*", "face": "Mo(110)", "about": "Part of a network of reactions for the thermal atomic layer deposition of Mo on itself. The slab was cut from the crystal at rev-vdW-DF2's lattice (a = 3.149 Å), and is 6.7 Å thick, with its lowest 50% of atoms held. In rev-vdW-DF2's tests of this slab with Cl, CO and an adatom, a finer k-mesh than the energies' moved an energy of adsorption by up to 0.03 eV (1.5%), a wider cell (where the site was the same) by 0.02 eV (0.8%), and more held layers by 0.02 eV (0.9%), where the percentages are of those energies' mean size. ", "method": "Plane-wave PAW DFT in our DFT code. rev-vdW-DF2 made the structures and vibrations, from starts that learned potentials proposed, and r²SCAN+rVV10, optB88-vdW and RPBE are single points on those structures. optB88-vdW is close kin to rev-vdW-DF2, so their agreement shows little, and RPBE has no dispersion, so it binds large fragments too weakly. A star marks what is adsorbed. Each fragment is alone in its cell on a clean face, where a film that grows is crowded and rough. Energies are electronic, with no zero-point energy unless they say so. The slab is Mo64, with its lowest 32 atoms held, in a cell of 1.12 nm² by 22.5 Å, with a dipole correction. Its k-mesh is 2×2 shifted for structures and 3×3 for energies, which are extrapolated from a Gaussian smearing of 0.2 eV. Each energy had a search for lower electronic states. rev-vdW-DF2's also tested for a magnet, and the other methods have spin only where it found one. Reactants and products are each at their lowest found, and apart, from runs that aren't among those timed here. For a metal complex that any cycle doses, a whole silane, H2, O2, O3 and N2O, that is only among the forms in which it lands from the gas.", "search": "The learned potential PET-MAD began 36 scans and 80 guesses with the bonds half made, and refined the lowest.", "known_errors": ["Against 9 binding energies of H, O and small molecules on Ru, Rh and Ir, derived from measurements, the mean absolute error was 0.33 eV (29% of the mean size) in rev-vdW-DF2, 0.49 (43%) in r²SCAN+rVV10, 0.33 (29%) in optB88-vdW and 0.29 (25%) in RPBE. In rev-vdW-DF2, all of them were too strong. RPBE's error is mostly that of NH₃ and two alkanes, which it binds too weakly or not at all. In rev-vdW-DF2, 7 differences between them of over 0.2 eV (0.61 on average) were 25% off, and 100% had the right sign. So rev-vdW-DF2 missed our pass mark (0.2 eV and 25%, with differences under 50% off and 85% right in sign). Trends between faces are barely tested. No measured case had a halogen, a precursor or a large ligand, or was on Mo or a compound.", "A random 162 steps were searched again on PET-MAD alone, about three times as hard and from another seed. In rev-vdW-DF2 its top was over 0.1 eV lower (about 14% of a typical barrier) in 24, and that much higher in 11. Only 10 of the lower ones were converged saddles that lead to the products, and those were at most 0.5 eV lower.", "As a test of the program alone, VASP made r²SCAN+rVV10 single points on the same structures for 1099 steps of smaller fragments without spin. Its barriers differed from our DFT code's by a mean 0.004 eV (0.6% of their mean size), and by at most 0.03."], "outcome": "Its barrier is unknown, which doesn't show that the step is slow. The search with the potential found no path from these reactants to these products.", "reaction_energy_eV": {"rev-vdW-DF2": 2.12, "r²SCAN+rVV10": 2.29, "optB88-vdW": 2.1, "RPBE": 1.91, "range": "0.38 eV, 18% of their mean size (0.19 eV without RPBE)", "signs": "agree"}, "run_times": ["a search for a fragment's poses with the learned potential PET-MAD (69 atoms): 153 s on 16 vCPUs (AMD EPYC).", "a search for a step's saddles with the learned potential PET-MAD (70 atoms): 427 s on 16 vCPUs (AMD EPYC)."]}